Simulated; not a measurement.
{"formula": "Gd4O4Se3", "space_group": "Amm2", "property": "effective masses", "method": {"name": "r²SCAN without spin–orbit coupling or phonons, as the bare bands' conductivity masses, averaged over each edge's carriers at 300 K", "program": "The DFT code and BoltzTraP2 26.3.1", "known_error": "We have no test on magnets, whose masses depend strongly on the functional."}, "notes": ["A carrier's mass is the harmonic mean over directions.", "The distance to the next band is the least at one k-point, among the states within 0.1 eV of the edge.", "A density-of-states mass is that of one band with both spins which would hold as many carriers.", "Spin–orbit coupling on its heavy atoms can change the masses markedly.", "The moments are held in their order, which a real crystal may have lost at 300 K. Another order, even of nearly the same energy, can halve or double a heavy mass.", "Coordinates of k are in the reciprocal axes of the conventional cell.", "The remaining notes are on the crystal's structure and ground state.", "The gap in r²SCAN is typically 20 to 30% too narrow, by our tests.", "r²SCAN can choose the wrong magnetic order, or give one to a crystal that really has none."], "structure": {"cell": {"a": 8.355, "b": 3.899, "c": 12.6}, "sites": [["Gd", "2a", 0, 0, 0], ["Gd", "2b", 0.5, 0, 0.0169], ["Gd", "4c", 0.2371, 0, 0.6801], ["O", "2a", 0, 0, 0.5869], ["O", "2b", 0.5, 0, 0.6146], ["O", "4c", 0.2444, 0, 0.0848], ["Se", "2a", 0, 0, 0.3108], ["Se", "4c", 0.3525, 0, 0.3535]], "relaxed_in": "r²SCAN", "starting_structure": "a calculated one, made by putting other elements into a structure from the Materials Project or the Crystallography Open Database and relaxing it with the learned potential PET-OMat"}, "values": {"electron_mass_mₑ": 0.24, "electron_masses_by_direction_mₑ": {"along a": 0.087, "along b": 1.6, "along c": 3.7}, "electron_density_of_states_mass_mₑ": 0.45, "effective_density_of_conduction_states_at_300_K_per_cm3": 7.5e+18, "conduction_bottom_at": "zone-boundary point k = (0.5, 0, 0)", "distance_to_the_next_conduction_band_of_its_spin_eV": 1.07, "distance_to_the_conduction_bottom_of_the_other_spin_eV": 0.08, "hole_mass_mₑ": 0.69, "hole_masses_by_direction_mₑ": {"along b": 0.41, "along a": 0.62, "along c": 3.6}, "hole_density_of_states_mass_mₑ": 1.0, "effective_density_of_valence_states_at_300_K_per_cm3": 2.5e+19, "valence_top_at": "zone-boundary point k = (0.5, 0, 0)", "distance_to_the_next_valence_band_of_its_spin_eV": 0.14, "distance_to_the_valence_top_of_the_other_spin_eV": 0.01}, "ground_state": {"method": "r²SCAN", "program": "dft", "energy_above_hull_meV_per_atom": 0, "magnetic_order": "ferrimagnetic"}, "notes_on_the_results": {"notes": ["The remaining notes are on the crystal's structure and ground state.", "Its opposed Gd moments are equal, as in an antiferromagnet, and it counts as ferrimagnetic only because no symmetry relates their sites."]}, "run_times": {"this_property": ["r²SCAN single point with band energies, 6 runs (11 atoms, 240 k-points, spin-polarised): from 32 s (bands at 66 k-points) to 80 s (bands at 256 k-points) on 16 vCPUs, summing to 6.0 min.", "BoltzTraP2, band interpolation and Boltzmann transport (11 atoms, 6 bands, 741 irreducible k-points): 28 s on 4 vCPUs (AMD EPYC).", "Together these used 98 vCPU-minutes."]}}